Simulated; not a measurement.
{"formula": "CaMgZn17", "space_group": "R3m", "property": "plasma frequency and Fermi velocity", "method": {"name": "r²SCAN", "program": "The DFT code and BoltzTraP2 26.3.1", "known_error": "In our tests on 28 metals, its plasma frequencies missed the measured ones by 13% in the median and were mostly too high, most of all in the magnets Fe and FeSn, at 1.7 and 2.6 times the measured."}, "notes": ["BoltzTraP2 interpolated the bands from 1572 irreducible k-points. The sums over the Fermi surface are at 300 K, without spin–orbit coupling. The plasma frequency is Drude's, unscreened. All electrons are taken to have one mean free path λ, which isn't calculated. Correlations that make electrons heavier are left out."], "values": {"plasma_frequency_eV": 5.1, "rms_fermi_velocity_1e5_m_per_s": 7.5, "resistivity_times_mean_free_path_1e-16_ohm_m2": 15.1, "lowest_plasma_frequency_eV": 5.0, "highest_plasma_frequency_eV": 5.14, "resistivity_times_mean_free_path_along_best_axis_1e-16_ohm_m2": 15.0, "resistivity_times_mean_free_path_along_worst_axis_1e-16_ohm_m2": 15.3}, "structure": {"cell": {"a": 8.875, "c": 12.956}, "sites": [["Ca", "3a", 0, 0, 0], ["Mg", "3a", 0, 0, 0.3095], ["Zn", "3a", 0, 0, 0.5544], ["Zn", "3a", 0, 0, 0.7576], ["Zn", "9b", 0.1657, 0.8343, 0.1463], ["Zn", "9b", 0.1703, 0.8297, 0.4972], ["Zn", "9b", 0.1719, 0.8281, 0.8401], ["Zn", "18c", 0.0347, 0.3641, 0.3278]], "relaxed_in": "r²SCAN", "starting_structure": "a calculated one from the Alexandria database"}, "ground_state": {"method": "r²SCAN", "program": "dft", "energy_above_hull_meV_per_atom": 57, "magnetic_order": "none"}, "notes_on_the_results": {"notes": ["The plasma frequency is 5.14 eV in the ab plane and 5.00 along c, with a root mean square of 5.10. On their own k-mesh, these sums have 0.27 states per eV and atom at the Fermi level.", "The resistivity times λ is 15.0 × 10⁻¹⁶ Ω m² in the ab plane and 15.3 along c, with a harmonic mean of 15.1."]}, "run_times": {"this_property": ["r²SCAN single point with band energies, 9 runs (19 atoms, 175 k-points): from 14 s (bands at 44 k-points) to 2.5 min (bands at 320 k-points) on 16 vCPUs, summing to 12 min.", "BoltzTraP2, band interpolation and Boltzmann transport, 5 runs (19 atoms, 6 bands): from 5 s (44 irreducible k-points) to 20 s (1,572 irreducible k-points) on 4 vCPUs (AMD EPYC), summing to 49 s.", "Together these used 3.3 vCPU-hours."]}}